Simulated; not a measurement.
{"formula": "Ba6RhPd3", "space_group": "P2_1/c", "property": "plasma frequency and Fermi velocity", "method": {"name": "r²SCAN", "program": "The DFT code and BoltzTraP2 26.3.1", "known_error": "In our tests on 28 metals, its plasma frequencies missed the measured ones by 13% in the median and were mostly too high, most of all in the magnets Fe and FeSn, at 1.7 and 2.6 times the measured."}, "notes": ["BoltzTraP2 interpolated the bands from 1552 irreducible k-points. The sums over the Fermi surface are at 300 K, without spin–orbit coupling. The plasma frequency is Drude's, unscreened. All electrons are taken to have one mean free path λ, which isn't calculated. Correlations that make electrons heavier are left out."], "values": {"plasma_frequency_eV": 1.85, "rms_fermi_velocity_1e5_m_per_s": 2.82, "resistivity_times_mean_free_path_1e-16_ohm_m2": 43.5, "lowest_plasma_frequency_eV": 1.49, "highest_plasma_frequency_eV": 2.11, "resistivity_times_mean_free_path_along_best_axis_1e-16_ohm_m2": 34.9, "resistivity_times_mean_free_path_along_worst_axis_1e-16_ohm_m2": 57.2}, "structure": {"cell": {"a": 7.752, "b": 8.383, "c": 13.672, "beta": 123.72}, "sites": [["Ba", "4e", 0.0932, 0.0666, 0.2446], ["Ba", "4e", 0.2453, 0.6857, 0.0758], ["Ba", "4e", 0.3878, 0.1746, 0.0687], ["Rh", "2a", 0, 0, 0], ["Pd", "2d", 0.5, 0, 0.5], ["Pd", "4e", 0.2919, 0.0989, 0.7546]], "relaxed_in": "r²SCAN", "starting_structure": "a calculated one from the Alexandria database"}, "ground_state": {"method": "r²SCAN", "program": "dft", "energy_above_hull_meV_per_atom": 52, "magnetic_order": "none"}, "notes_on_the_results": {"notes": ["The plasma frequency is 2.11 eV at 3° from a, 1.89 along b and 1.49 at 3° from the normal to the ab plane, with a root mean square of 1.85. On their own k-mesh, these sums have 0.61 states per eV and atom at the Fermi level.", "The resistivity times λ is 34.9 × 10⁻¹⁶ Ω m² at 4° from a, 43.8 along b and 57.2 at 4° from the normal to the ab plane, with a harmonic mean of 43.5."]}, "run_times": {"this_property": ["r²SCAN single point with band energies, 11 runs (20 atoms, 72 k-points): from 43 s (bands at 220 k-points) to 1.9 min (bands at 517 k-points) on 16 vCPUs, summing to 13 min.", "BoltzTraP2, band interpolation and Boltzmann transport, 5 runs (20 atoms): from 2 s (8 bands, 33 irreducible k-points) to 11 s (8 bands, 1,552 irreducible k-points) on 4 vCPUs (AMD EPYC), summing to 22 s.", "Together these used 3.6 vCPU-hours."]}}